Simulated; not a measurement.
{"formula": "EuAl", "space_group": "Pmmn", "property": "orbital make-up of the electronic states", "method": {"name": "r²SCAN, with Löwdin's projections of the states", "program": "our DFT code", "known_error": "In our tests on 61 crystals, our DFT code and VASP agreed within 0.05 eV on a centre and 1 point on a share nine times in ten, but another choice of orbitals often changes a share by 10 to 60% of itself, and typically moves a centre by 0.1 eV, or by 0.3 for an early metal's d and 0.7 for a metal's p."}, "notes": ["Our DFT code projects the states on free atoms' orbitals, made orthogonal by Löwdin's method, and our own script averages over energy, so counts and shares are approximate.", "A shell's centre is the mean energy of the middle 80% of its filled states, over all its element's atoms, and its marks are the means around their 10% and 90% points. Its count includes its share of the bonds, so a formally empty shell has one too.", "Energies are from the Fermi level, and states are counted down to −12 eV, or −17 for Eu 5d and Al 3p. A shell may have gaps between its marks, so its centre is a mean and needn't be a level. Weight in a distant band can pull a mark far out, and the centre too.", "Densities of states are of both spins, and are converged to about 5%, except beside narrow peaks and in dips. Those at the Fermi level are averaged over about 0.1 eV, so beside a steep edge they take in its tail.", "The rest of the states lies in shells that aren't named, such as most elements' outer s, or in no orbital, as between the atoms. Most metals' empty p shells aren't projected on, so their neighbours' counts and shares take in part of that weight.", "The d shell of Eu is wide enough to take in part of the neighbours' states, so its weight in the filled states and at the Fermi level can be too high.", "These states are calculated without spin–orbit coupling, which would split Eu 4f.", "The remaining notes are on the crystal's structure and ground state.", "r²SCAN puts Eu's filled 4f levels too high, which narrows the gap of a compound of divalent Eu or closes it, and its volume can be 5% too small.", "r²SCAN can choose the wrong magnetic order in a metal."], "caution": "The crystal's structure or ground state is in some doubt; see the notes after the results.", "values": {"filled_shells": {"Eu 5d": {"electrons_per_atom": 1.6, "centre_eV": -1.73, "lower_mark_eV": -4.9, "upper_mark_eV": -0.3}, "Eu 4f": {"electrons_per_atom": 6.8, "centre_eV": -0.43, "lower_mark_eV": -0.6, "upper_mark_eV": -0.3}, "Al 3p": {"electrons_per_atom": 2.1, "centre_eV": -2.12, "lower_mark_eV": -5.6, "upper_mark_eV": -0.5}}, "states_at_the_fermi_level_per_eV_per_atom": 0.72, "mean_states_per_eV_per_atom_in_ranges_from_the_fermi_level": {"−1.5 to 0 eV": 2.91, "−0.3 to 0 eV": 1.72, "0 to 0.3 eV": 0.54, "0 to 1.5 eV": 0.65}, "shares_at_the_fermi_level_percent": {"Eu 4f": 38, "Eu 5d": 35, "Al 3p": 23, "the rest": 5}, "states_at_the_fermi_level_per_eV_per_atom_of_its_element": {"Eu 5d": 0.5, "Eu 4f": 0.55, "Al 3p": 0.32}}, "structure": {"origin_choice": 2, "cell": {"a": 5.748, "b": 9.429, "c": 9.945}, "sites": [["Eu", "2a", 0.25, 0.25, 0.0089], ["Eu", "4e", 0.25, 0.0703, 0.4144], ["Eu", "4e", 0.25, 0.5513, 0.8086], ["Al", "2b", 0.25, 0.75, 0.5417], ["Al", "4e", 0.25, 0.6069, 0.1275], ["Al", "4f", 0.008, 0.25, 0.6857]], "relaxed_in": "r²SCAN", "starting_structure": "a calculated one from the Materials Project"}, "ground_state": {"method": "r²SCAN", "program": "our DFT code", "energy_above_hull_meV_per_atom": 0, "magnetic_order": "ferromagnetic"}, "notes_on_the_results": {"notes": ["Within 1.5 eV of the Fermi level the density of states, per eV and atom and averaged over about 0.1 eV, is highest (10.97) at −0.45 eV. It stays above half of that from −0.58 to −0.28 eV. Within 1.5 eV of the Fermi level it is lowest (0.53) at +0.15 eV.", "The remaining notes are on the crystal's structure and ground state.", "Learned potentials relaxed some other structures of this formula and put them higher, and DFT didn't calculate them, so one may still be lower."]}, "run_times": {"this_property": ["Our DFT code, r²SCAN single point with density of states (20 atoms, 96 k-points, 588-point k-mesh for the density of states, spin-polarised): 3.3 min on 16 vCPUs (AMD EPYC)."]}}